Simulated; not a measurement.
{"formula": "Fe14CoGe", "space_group": "Cmmm", "property": "electric field gradients and quadrupole couplings", "method": {"name": "r²SCAN", "program": "dft", "known_error": "In our tests on 74 crystals, none a known magnet or with a U, 83 quadrupole couplings lay typically 10% from the measured ones, but small ones can be far off, and in four salts with nearly degenerate d orbitals Fe's Mössbauer splittings were mostly 1.6 to 3 times too large."}, "notes": ["The gradients are for atoms at rest. Vzz is the tensor's principal value of largest size. A coupling is the size of eQVzz/h, for the isotope's tabulated quadrupole moment Q (Stone, IAEA, INDC(NDS)-0833, 2021). A site's number counts its element's sites in the structure's order.", "The gradients are those of the magnetic state, whose order, uneven filling of the orbitals or slight distortion can give a site a gradient or an asymmetry that the structure's symmetry forbids. Where it makes a site's atoms differ, the largest is given. An NQR line leaves out the hyperfine field of that order, which would split it.", "The remaining notes are on the crystal's structure and ground state.", "r²SCAN puts the magnetic metals Cr, Fe and Co too low in energy beside many of their compounds, so one that has been made can seem unstable, most of all where that element is among its competing phases.", "r²SCAN can give a metal moments that are too large, or that the real one lacks, and can choose the wrong order."], "caution": "Some of these results are doubtful; see the notes after them.", "values": {"sites": {"Fe1": {"Vzz_1e21_V_per_m2": 0.74, "asymmetry": 0.57}, "Fe2": {"Vzz_1e21_V_per_m2": 0.43, "asymmetry": 0.93}, "Fe3": {"Vzz_1e21_V_per_m2": 0.99, "asymmetry": 0.07}, "Fe4": {"Vzz_1e21_V_per_m2": 5.94, "asymmetry": 0.64}, "Fe5": {"Vzz_1e21_V_per_m2": 2.69, "asymmetry": 0.3}, "Fe6": {"Vzz_1e21_V_per_m2": 2.91, "asymmetry": 0.6}, "Co": {"Vzz_1e21_V_per_m2": 6.28, "asymmetry": 0.16, "Vzz_axis": "along a", "isotope": "59Co", "quadrupole_coupling_size_MHz": 63.8, "highest_NQR_line_MHz": 13.6}, "Ge": {"Vzz_1e21_V_per_m2": -2.0, "asymmetry": 0.83, "isotope": "73Ge", "quadrupole_coupling_size_MHz": 9.46, "highest_NQR_line_MHz": 1.48}}}, "structure": {"cell": {"a": 5.793, "b": 8.069, "c": 8.069}, "sites": [["Fe", "2a", 0, 0, 0], ["Fe", "2b", 0.5, 0, 0], ["Fe", "4e", 0.25, 0.25, 0], ["Fe", "4f", 0.25, 0.25, 0.5], ["Fe", "8n", 0, 0.247, 0.2508], ["Fe", "8o", 0.2568, 0, 0.2483], ["Co", "2c", 0.5, 0, 0.5], ["Ge", "2d", 0, 0, 0.5]], "relaxed_in": "r²SCAN", "starting_structure": "a calculated one from the Alexandria database"}, "ground_state": {"method": "r²SCAN", "program": "dft", "energy_above_hull_meV_per_atom": 14, "magnetic_order": "ferromagnetic"}, "notes_on_the_results": {"notes": ["By Löwdin's projections, Co's d orbitals hold 7.73 electrons, and dxy + dx²−y² − (dxz + dyz)/2 − dz² is +0.13, with z along the axis of Vzz. These counts move charge from anions to cations, so they compare only between sites with like neighbours, and to about 0.03 electron. A positive imbalance makes Vzz more positive, but uneven p orbitals, which aren't counted, often outweigh it.", "At Fe1, Fe2, Fe3, Fe4, Fe5, Fe6 and Ge, a coarser mesh of k-points may change the gradient by up to a quarter, or by 0.04 × 10²¹ V/m² where it is small.", "Where the asymmetry is near 1, Vzz's sign and axis say little."]}, "run_times": {"this_property": ["r²SCAN single point with electric field gradients, 2 runs (16 atoms, spin-polarised): 55 s (500 k-points) and 2.1 min (968 k-points) on 16 vCPUs (AMD EPYC).", "r²SCAN single point (16 atoms, 1,152 k-points, spin-polarised): 2.7 min on 16 vCPUs (AMD EPYC).", "Together these used 92 vCPU-minutes."]}}